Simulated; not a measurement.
{"formula": "C26H28CoF2N4O10", "space_group": "P-1", "property": "relaxed structure and formation energy", "method": {"name": "r²SCAN+rVV10", "program": "dft", "known_error": "On molecular and organic crystals with hydrogen in our tests, none with a Hubbard U, it put 14 formation energies 0.1 eV per atom below their measured enthalpies, and made volumes 5% too small, on average. Its competing phases and elements may have used any of our builds. Put on one zero, their energies agreed within 0.13 meV per atom in nine of ten, but about one magnetic run in fifty ended in another state."}, "notes": ["The hull is built from a list of measured and predicted phases of these elements, in the same method. Most of those were relaxed by a learned potential and then loosely by DFT, which in a few left the potential's cell as it was.", "In our tests the cohesive energies of 22 transition metals missed by 0.4 eV per atom on average, and a compound carries its elements' errors in proportion.", "The formation energy leaves out zero-point energy, which matters with so much hydrogen, and in our tests those of compounds rich in N–H bonds lay 0.06 to 0.19 eV per atom below their measured enthalpies.", "The cohesive energy is relative to free atoms, and not to free molecules.", "An organic compound can lie far above the hull and still keep, since its bonds change only over high barriers.", "The groups are judged by their atoms' distances, and leave out bonds to metals.", "A label such as N1 counts that element's sites, in the structure's order.", "Our list of phases has no other structure of this formula, so none was compared.", "Without a U, the gap in r²SCAN+rVV10 of a compound with moments on an open d shell can be several times too narrow.", "r²SCAN+rVV10 can choose the wrong magnetic order, or give one to a crystal that really has none."], "caution": "Some of these results are doubtful; see the notes after them.", "structure": {"cell": {"a": 7.164, "b": 7.157, "c": 14.401, "alpha": 81.41, "beta": 77.01, "gamma": 63.77}, "sites": [["N", "2i", 0.0585, 0.9406, 0.1411], ["N", "2i", 0.4489, 0.9439, 0.6278], ["H", "2i", 0.0324, 0.3395, 0.9369], ["H", "2i", 0.1366, 0.9198, 0.4003], ["H", "2i", 0.1371, 0.5846, 0.8614], ["H", "2i", 0.1495, 0.5085, 0.5241], ["H", "2i", 0.1876, 0.2624, 0.0071], ["H", "2i", 0.2445, 0.0235, 0.8029], ["H", "2i", 0.3013, 0.6174, 0.9982], ["H", "2i", 0.3688, 0.898, 0.0972], ["H", "2i", 0.4333, 0.8826, 0.2613], ["H", "2i", 0.4034, 0.7281, 0.9077], ["H", "2i", 0.4595, 0.5336, 0.7426], ["H", "2i", 0.4699, 0.4939, 0.5741], ["H", "2i", 0.4276, 0.0746, 0.428], ["H", "2i", 0.484, 0.8634, 0.6905], ["Co", "1a", 0, 0, 0], ["C", "2i", 0.0281, 0.4462, 0.3343], ["C", "2i", 0.0393, 0.425, 0.2383], ["C", "2i", 0.0765, 0.048, 0.6907], ["C", "2i", 0.1175, 0.9235, 0.3273], ["C", "2i", 0.0982, 0.0417, 0.7848], ["C", "2i", 0.1421, 0.5644, 0.7877], ["C", "2i", 0.1507, 0.5256, 0.5973], ["C", "2i", 0.233, 0.3863, 0.1638], ["C", "2i", 0.2452, 0.9131, 0.159], ["C", "2i", 0.253, 0.0278, 0.6086], ["C", "2i", 0.2804, 0.9039, 0.2506], ["C", "2i", 0.323, 0.5367, 0.7209], ["C", "2i", 0.3272, 0.5167, 0.6259], ["O", "2i", 0.1446, 0.2113, 0.96], ["O", "2i", 0.2036, 0.4447, 0.0781], ["O", "2i", 0.2121, 0.0911, 0.5274], ["O", "2i", 0.285, 0.7498, 0.9631], ["O", "2i", 0.4124, 0.2957, 0.1867], ["F", "2i", 0.1948, 0.4467, 0.3627]], "relaxed_in": "r²SCAN+rVV10", "before_relaxation": {"source": "a measured one from the Crystallography Open Database", "space_group": "P-1", "cell": {"a": 7.291, "b": 7.452, "c": 14.485, "alpha": 82.16, "beta": 77.28, "gamma": 63.74}, "sites": [["N", "2i", 0.0506, 0.954, 0.1434], ["N", "2i", 0.4529, 0.9257, 0.628], ["H", "2i", 0.029, 0.318, 0.949], ["H", "2i", 0.1229, 0.934, 0.3913], ["H", "2i", 0.1387, 0.5696, 0.8514], ["H", "2i", 0.1474, 0.493, 0.5391], ["H", "2i", 0.195, 0.241, 0.004], ["H", "2i", 0.2321, 0.0074, 0.7958], ["H", "2i", 0.299, 0.64, 0.999], ["H", "2i", 0.3434, 0.9089, 0.1135], ["H", "2i", 0.3937, 0.8981, 0.2654], ["H", "2i", 0.396, 0.727, 0.919], ["H", "2i", 0.4337, 0.5187, 0.7399], ["H", "2i", 0.4407, 0.4739, 0.5845], ["H", "2i", 0.444, 0.088, 0.418], ["H", "2i", 0.481, 0.86, 0.681], ["Co", "1a", 0, 0, 0], ["C", "2i", 0.0296, 0.4593, 0.3305], ["C", "2i", 0.0407, 0.434, 0.2363], ["C", "2i", 0.0861, 0.0309, 0.6896], ["C", "2i", 0.1044, 0.9392, 0.3293], ["C", "2i", 0.1051, 0.0258, 0.7832], ["C", "2i", 0.139, 0.555, 0.7886], ["C", "2i", 0.1461, 0.508, 0.602], ["C", "2i", 0.2326, 0.3934, 0.1617], ["C", "2i", 0.2332, 0.9248, 0.1634], ["C", "2i", 0.2616, 0.0094, 0.6086], ["C", "2i", 0.265, 0.9175, 0.2546], ["C", "2i", 0.3167, 0.5232, 0.7221], ["C", "2i", 0.3202, 0.4979, 0.6292], ["O", "2i", 0.1387, 0.2065, 0.9628], ["O", "2i", 0.2033, 0.4537, 0.0775], ["O", "2i", 0.2223, 0.0719, 0.5288], ["O", "2i", 0.2856, 0.757, 0.9668], ["O", "2i", 0.4068, 0.3007, 0.1846], ["F", "2i", 0.1929, 0.4615, 0.3587]]}}, "values": {"formation_energy_eV_per_atom": -0.439, "energy_above_hull_meV_per_atom": 189, "cohesive_energy_eV_per_atom": 4.95, "band_gap_eV": 1.89, "gap_is_direct": true, "least_direct_gap_eV": 1.89, "density_g_per_cm3": 1.68, "volume_Å3_per_atom": 9.08, "magnetic_order": "ferromagnetic", "kind_of_order_is_decided_in_this_method": false, "net_moment_μB_per_formula_unit": 3.0, "covalent_groups_of_non_metals_per_formula_unit": {"C6H6N2O": 2, "H2O": 4, "C7H4FO2": 2}, "dimensions_of_bonding": 0, "is_polar": false, "nearest_neighbours_Å": {"H–O": 0.98, "N–H": 1.01, "H–C": 1.08, "C–O": 1.24, "N–C": 1.34, "C–F": 1.35, "C–C": 1.38, "Co–O": 2.05}, "neighbours": {"N1": "2 C at 1.34 Å (118° apart) and 1 Co at 2.11 Å", "N2": "2 H at 1.01 and 1.03 Å (118° apart) and 1 C at 1.34 Å", "H1 and H10": "1 O at 0.99 to 1.00 Å, facing 1 O at 1.64 to 1.75 Å (O–H···O 166 to 177°)", "H2, H3, H4, H6, H8, H9, H11 and H12": "1 C at 1.08 to 1.09 Å", "H5 and H7": "1 O at 0.98 Å, facing 1 O at 1.82 to 1.83 Å (O–H···O 154 to 160°)", "H13": "1 N at 1.03 Å, facing 1 O at 1.83 Å (N–H···O 177°)", "H14": "1 N at 1.01 Å, facing 1 O at 2.05 Å (N–H···O 173°)", "Co": "4 O (2 at 2.05 and 2 at 2.13 Å) and 2 N at 2.11 Å [CoO₄N₂ octahedron, angles 85 to 95°]", "C1": "1 F at 1.35 Å and 2 C at 1.38 and 1.39 Å", "C2 and C3": "3 C at 1.39 to 1.49 Å", "C4, C6, C7, C11, C12 and C13": "1 H at 1.08 to 1.09 Å and 2 C at 1.38 to 1.40 Å (C–C–C 118 to 121°)", "C5 and C9": "1 H at 1.08 to 1.09 Å, 1 N at 1.34 Å and 1 C at 1.38 to 1.39 Å (N–C–C 123°)", "C8": "2 O at 1.25 and 1.28 Å (124° apart) and 1 C at 1.49 Å", "C10": "1 O at 1.24 Å, 1 N at 1.34 Å and 1 C at 1.49 Å", "O1 and O4": "2 H at 0.98 to 1.00 Å (103 to 111° apart) and 1 Co at 2.05 to 2.13 Å", "O2, O3 and O5": "1 C at 1.24 to 1.28 Å", "F": "1 C at 1.35 Å"}, "lowest_mixture_of_other_formulas": [{"formula": "C", "share_of_atoms": 0.352}, {"formula": "(NH4)2CO3·H2O", "space_group": "Pnma", "share_of_atoms": 0.239, "formation_energy_eV_per_atom": -0.855, "structure_is_from": "OQMD"}, {"formula": "H2O", "space_group": "R-3", "share_of_atoms": 0.211, "formation_energy_eV_per_atom": -1.067, "structure_is_from": "the Materials Project"}, {"formula": "NH4F", "space_group": "P-43m", "share_of_atoms": 0.169, "formation_energy_eV_per_atom": -0.962, "structure_is_from": "our own calculations"}, {"formula": "Co3O4", "space_group": "Fd-3m", "share_of_atoms": 0.025, "formation_energy_eV_per_atom": -1.409, "structure_is_from": "the Materials Project"}, {"formula": "Co", "share_of_atoms": 0.004}], "energy_above_that_mixture_meV_per_atom": 189}, "measured": ["Measured at 294 K: a = 7.291 Å, b = 7.452 Å, c = 14.485 Å, α = 82.16°, β = 77.28° and γ = 63.74° (Acta Crystallographica E, 2009; COD 2221228). The relaxed volume is 6.3% smaller. In the measured cell, the relaxed fractional coordinates put every atom but H within 0.17 Å of its measured place, and every H within 0.32 Å. A measured place of H is often rough, above all where it was found with X-rays, which hardly see H and put it too near the atom that it is bonded to."], "notes_on_the_results": {"notes": ["DFT reaches this structure both by itself and after a learned potential has taken the relaxation's first steps. No distortion of lower symmetry was looked for, except any that an order of spins or orbitals brings, so the crystal may be unstable against one.", "Its volume ends 6% smaller than in the measured structure from which it began. The calculation leaves out thermal and zero-point expansion.", "The strongest bonds, judged by their lengths, form separate CoC₁₂O₆N₄H₂₀ and C₇H₄O₂F groups, and the shortest contact between those is H–O at 1.64 Å. Between atoms other than H it is O–O at 2.64 Å.", "The formation energy is relative to N₂ molecules, H₂ molecules, ferromagnetic fcc Co (lower in r²SCAN+rVV10 than its usual form), graphite, O₂ molecules and F₂ molecules.", "The NH₄F in the mixture lies 11 meV per atom below a measured form, which is in space group P6_3mc (COD 2107259).", "The magnetic order is undecided, since the lowest states are too close to rank with confidence. The spins lie 7.2 Å or more apart and hardly couple, so they would be paramagnetic at all but the lowest temperatures.", "The band gap is direct, at the zone-boundary point k = (0, 0.5, 0). Both edges of the gap belong to the minority spin. The valence bands are as high at the zone-boundary point k = (0, 0.5, 0.5), to within 0.01 eV. Here k is in the reciprocal axes of the conventional cell."]}, "run_times": {"relaxation_and_ground_state": ["The learned potential PET-OMat, first guess at the structure, which DFT may not use (71 atoms): 37 s on 4 vCPUs (AMD EPYC).", "r²SCAN+rVV10 single point, 19 runs: from 12 s (71 atoms, 18 k-points, light settings) to 2.5 min (71 atoms, 72 k-points, spin-polarised) on 16 vCPUs, summing to 11 min.", "r²SCAN+rVV10 relaxation, 7 runs (spin-polarised): from 17 s (71 atoms, 18 k-points, 2 steps) to 9.9 min (71 atoms, 18 k-points, 18 steps) on 16 vCPUs, summing to 21 min.", "r²SCAN+rVV10 single point with band energies, 2 runs (71 atoms, 72 k-points, spin-polarised): 74 s (bands at 53 k-points) and 3.6 min (bands at 29 k-points) on 16 vCPUs.", "Together these used 10 vCPU-hours."]}}